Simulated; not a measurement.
{"formula": "Rb2LiFeH6", "space_group": "P-3m1", "property": "effective masses", "method": {"name": "r²SCAN without spin–orbit coupling or phonons, as the bare bands' conductivity masses, averaged over each edge's carriers at 300 K", "program": "The DFT code and BoltzTraP2 26.3.1"}, "notes": ["A carrier's mass is the harmonic mean over directions.", "The distance to the next band is the least at one k-point, among the states within 0.1 eV of the edge.", "The masses are averaged over magnetic domains.", "The moments are held in their order, which a real crystal may have lost at 300 K. Another order, even of nearly the same energy, can halve or double a heavy mass.", "Values are capped at 50 mₑ. A heavier mass is only rough, and the interpolation's noise can make it far too light.", "The remaining notes are on the crystal's structure and ground state.", "r²SCAN can choose the wrong magnetic order, or give one to a crystal that really has none."], "caution": "Some of these results are doubtful; see the notes after them.", "values": {"electron_mass_mₑ": 5.8, "electron_masses_by_direction_mₑ": {"in the ab plane": 5.2, "along c": 7.5}, "electron_density_of_states_mass_mₑ": 6.8, "effective_density_of_conduction_states_at_300_K_per_cm3": 4.5e+20, "distance_to_the_next_conduction_band_of_its_spin_eV": 0.8, "hole_mass_mₑ": "over 50", "hole_masses_by_direction_mₑ": {"in the ab plane": "over 50", "along c": "over 50"}, "hole_density_of_states_mass_mₑ": 24, "effective_density_of_valence_states_at_300_K_per_cm3": 3e+21, "distance_to_the_next_valence_band_of_its_spin_eV": 0.15}, "structure": {"cell": {"a": 5.867, "c": 4.804}, "sites": [["Rb", "2d", "1/3", "2/3", 0.2561], ["Li", "1a", 0, 0, 0], ["Fe", "1b", 0, 0, 0.5], ["H", "6i", 0.1273, 0.8727, 0.7004]], "relaxed_in": "r²SCAN", "starting_structure": "a calculated one, made by putting other elements into a structure from the Materials Project or the Crystallography Open Database and relaxing it with the learned potential PET-OMat"}, "ground_state": {"method": "r²SCAN", "program": "dft", "energy_above_hull_meV_per_atom": 0, "magnetic_order": "antiferromagnetic"}, "notes_on_the_results": {"notes": ["Holes: 63 mₑ in the ab plane and 69 along c, with a harmonic mean of 65. Their density-of-states mass, with all bands and valleys, is 24.3 mₑ. At the edge's own wavevector, the next band of its spin lies 0.22 eV lower. Among the states within 0.1 eV of the edge, that vertical distance falls to about 0.15 eV.", "The gap of these bands, 1.28 eV, is well under HSE06's, 3.51, but HSE06 can overstate the gaps of such compounds, so either may be the nearer.", "The magnetic cell is twice as large as the crystal's primitive cell. That folds the bands, so the next band can be the same one, brought from another wavevector.", "The remaining notes are on the crystal's structure and ground state.", "In its magnetic order, a distortion strains the crystal by up to 0.3% and shifts atoms by up to 0.03 Å, which is averaged out in the structure that is given.", "Without a U, the gap in r²SCAN of a compound with moments on an open d shell can be several times too narrow."], "on_the_method": {"known_error": "We have no test on magnets or on bands as narrow as its electrons' and holes', whose masses depend strongly on the functional, and whose real carriers often hop as small polarons."}}, "run_times": {"this_property": ["r²SCAN single point with band energies, 4 runs (20 atoms, 160 k-points, spin-polarised): from 15 s (bands at 55 k-points) to 27 s (bands at 174 k-points) on 16 vCPUs, summing to 84 s.", "BoltzTraP2, band interpolation and Boltzmann transport (20 atoms, 6 bands, 189 irreducible k-points): 3 s on 4 vCPUs (AMD EPYC).", "Together these used 23 vCPU-minutes."]}}